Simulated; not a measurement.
{"formula": "Ca2MgIr2In3", "space_group": "Cm", "property": "orbital make-up of the electronic states", "method": {"name": "r²SCAN, with Löwdin's projections of the states", "program": "our DFT code", "known_error": "In our tests on 61 crystals, our DFT code and VASP agreed within 0.05 eV on a centre and 1 point on a share nine times in ten, but another choice of orbitals often changes a share by 10 to 60% of itself, and typically moves a centre by 0.1 eV, or by 0.3 for an early metal's d and 0.7 for a metal's p."}, "notes": ["Our DFT code projects the states on free atoms' orbitals, made orthogonal by Löwdin's method, and our own script averages over energy, so counts and shares are approximate.", "A shell's centre is the mean energy of the middle 80% of its filled states, over all its element's atoms, and its marks are the means around their 10% and 90% points. Its count includes its share of the bonds, so a formally empty shell has one too.", "Energies are from the Fermi level, and states are counted down to −12 eV, or −17 for In 5s and In 5p. A shell may have gaps between its marks, so its centre is a mean and needn't be a level. Weight in a distant band can pull a mark far out, and the centre too.", "Densities of states are of both spins, and are converged to about 5%, except beside narrow peaks and in dips. Those at the Fermi level are averaged over about 0.1 eV, so beside a steep edge they take in its tail.", "The rest of the states lies in shells that aren't named, such as most elements' outer s, or in no orbital, as between the atoms. Most metals' empty p shells aren't projected on, so their neighbours' counts and shares take in part of that weight.", "The empty d shell of Ca is projected on for the shares, and not for the counts.", "The d shell of Ca is wide enough to take in part of the neighbours' states, so its weight at the Fermi level can be too high.", "These states are calculated without spin–orbit coupling, which would split In 5p and Ir 5d."], "structure": {"cell": {"a": 10.466, "b": 4.254, "c": 8.011, "beta": 90.39}, "sites": [["Ca", "2a", 0, 0, 0], ["Ca", "2a", 0.1263, 0, 0.5029], ["Mg", "2a", 0.4046, 0, 0.3086], ["Ir", "2a", 0.284, 0, 0.9996], ["Ir", "2a", 0.8427, 0, 0.5043], ["In", "2a", 0.4179, 0, 0.697], ["In", "2a", 0.7116, 0, 0.8049], ["In", "2a", 0.7159, 0, 0.2023]], "relaxed_in": "r²SCAN", "starting_structure": "a calculated one from the Open Quantum Materials Database"}, "values": {"filled_shells": {"Ir 5d": {"electrons_per_atom": 8.5, "centre_eV": -2.11, "lower_mark_eV": -3.5, "upper_mark_eV": -1.0}, "In 5s": {"electrons_per_atom": 1.3, "centre_eV": -5.74, "lower_mark_eV": -8.0, "upper_mark_eV": -1.8}, "In 5p": {"electrons_per_atom": 2.4, "centre_eV": -2.76, "lower_mark_eV": -6.0, "upper_mark_eV": -0.4}}, "states_at_the_fermi_level_per_eV_per_atom": 0.46, "mean_states_per_eV_per_atom_in_ranges_from_the_fermi_level": {"−1.5 to 0 eV": 0.54, "−0.3 to 0 eV": 0.55, "0 to 0.3 eV": 0.46, "0 to 1.5 eV": 0.43}, "shares_at_the_fermi_level_percent": {"In 5p": 39, "Ir 5d": 27, "Ca 3d": 15, "In 5s": 5, "the rest": 14}, "states_at_the_fermi_level_per_eV_per_atom_of_its_element": {"Ca 3d": 0.27, "Ir 5d": 0.5, "In 5s": 0.057, "In 5p": 0.48}}, "ground_state": {"method": "r²SCAN", "program": "our DFT code", "energy_above_hull_meV_per_atom": 17, "magnetic_order": "none"}, "notes_on_the_results": {"notes": ["Within 1.5 eV of the Fermi level the density of states, per eV and atom and averaged over about 0.1 eV, is highest (1.00) at the lower end of that range. Within 1.5 eV of the Fermi level it is lowest (0.32) at the upper end of that range."]}, "run_times": {"this_property": ["Our DFT code, r²SCAN single point with density of states, 2 runs (8 atoms, 405 k-points, 2,312-point k-mesh for the density of states): 78 to 79 s each on 16 vCPUs (AMD EPYC).", "Of these, the runs added for the analysis of the shells (methods run: r²SCAN) used 21 vCPU-minutes.", "Of these, the runs added for the analysis of the Fermi level (methods run: r²SCAN) used 21 vCPU-minutes.", "A calculation may also rest on runs that weren't added for it."]}}